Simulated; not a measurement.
{"formula": "NaCa3(CO3)4", "space_group": "R32", "property": "a calculation that gave no result", "of": {"calculation": "magnetocrystalline anisotropy", "settings": {"functional": "r2SCAN", "self-consistent": false}}, "method": {"name": "magnetocrystalline anisotropy, for the crystal as relaxed in r²SCAN", "program": "dft"}, "notes": ["The remaining notes are on the crystal's structure and ground state.", "Without a U, r²SCAN can turn an insulating oxide or halide with moments into a metal.", "r²SCAN can give a metal moments that are too large, or that the real one lacks, and can choose the wrong order."], "caution": "The crystal's structure or ground state is in some doubt; see the notes after the results.", "structure": {"cell": {"a": 10.158, "c": 8.68}, "sites": [["Na", "3a", 0, 0, 0], ["Ca", "9d", 0.5302, 0, 0], ["C", "3b", 0, 0, 0.5], ["C", "9e", 0.4701, 0, 0.5], ["O", "9e", 0.5964, 0, 0.5], ["O", "9e", 0.8736, 0, 0.5], ["O", "18f", 0.0121, 0.2073, 0.8233]], "relaxed_in": "r²SCAN", "starting_structure": "a calculated one from the Alexandria database"}, "ground_state": {"method": "r²SCAN", "program": "dft", "energy_above_hull_meV_per_atom": 54, "magnetic_order": "ferromagnetic", "kind_of_order_is_decided_in_this_method": false}, "notes_on_the_results": {"notes": ["The anisotropy is not settled, since the spins' response to spin–orbit coupling could not be solved.", "The remaining notes are on the crystal's structure and ground state.", "The magnetic order is undecided, since a rougher run with opposed spins, which are slight within the atomic spheres, ended near or below parallel spins and wasn't followed up.", "The ground state's Fermi level lies less than 0.1 eV below a gap of about 5.6 eV, with 1 hole between them for every 20 atoms. A functional without exact exchange, or a high symmetry, can spread out a carrier that the real crystal traps."]}, "run_times": {"this_calculation": ["r²SCAN single point with force-theorem magnetic anisotropy, stopped by an error (20 atoms, 160 k-points, spin-polarised): 90 s on 16 vCPUs (Intel Xeon)."]}}